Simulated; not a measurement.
{"formula": "C20H16N2", "space_group": "P2_1", "property": "relaxed structure and formation energy", "method": {"name": "r²SCAN+rVV10", "program": "dft", "known_error": "On molecular and organic crystals with hydrogen in our tests, none with a Hubbard U, it put 14 formation energies 0.1 eV per atom below their measured enthalpies, and made volumes 5% too small, on average. Its competing phases and elements may have used any of our builds. Put on one zero, their energies agreed within 0.13 meV per atom in nine of ten, but about one magnetic run in fifty ended in another state."}, "notes": ["The hull is built from a list of measured and predicted phases of these elements, in the same method. Most of those were relaxed by a learned potential and then loosely by DFT, which in a few left the potential's cell as it was.", "The formation energy leaves out zero-point energy, which matters with so much hydrogen.", "The cohesive energy is relative to free atoms, and not to free molecules.", "An organic compound can lie far above the hull and still keep, since its bonds change only over high barriers.", "The groups are judged by their atoms' distances, and leave out bonds to metals.", "A label such as C1 counts that element's sites, in the structure's order.", "The formation energy is relative to graphite, H₂ molecules and N₂ molecules.", "Our list of phases has no other structure of this formula, so none was compared.", "In a crystal of molecules, the gap in r²SCAN+rVV10 was typically 35 to 45% narrower than by G₀W₀ in our tests."], "values": {"formation_energy_eV_per_atom": 0.031, "energy_above_hull_meV_per_atom": 193, "cohesive_energy_eV_per_atom": 5.26, "band_gap_eV": 2.47, "gap_is_direct": false, "least_direct_gap_eV": 2.5, "density_g_per_cm3": 1.31, "volume_Å3_per_atom": 9.49, "magnetic_order": "none", "covalent_groups_of_non_metals_per_formula_unit": {"C20H16N2": 1}, "dimensions_of_bonding": 0, "is_polar": true, "nearest_neighbours_Å": {"C–H": 1.08, "C–C": 1.36, "C–N": 1.37}, "neighbours": {"C1, C7 and C12": "2 C at 1.39 to 1.40 Å and 1 N at 1.41 to 1.42 Å", "C2, C5, C6, C8, C9, C10, C11, C13, C14, C15, C16, C17, C18, C19 and C20": "1 H at 1.08 to 1.09 Å and 2 C at 1.36 to 1.42 Å (C–C–C 108 to 121°)", "C3": "1 H at 1.08 Å, 1 C at 1.36 Å and 1 N at 1.37 Å (C–C–N 119°)", "C4": "2 N at 1.38 and 1.39 Å and 1 C at 1.39 Å", "H1, H2, H3, H4, H5, H6, H7, H8, H9, H10, H11, H12, H13, H14, H15 and H16": "1 C at 1.08 to 1.09 Å", "N1 and N2": "3 C at 1.37 to 1.42 Å"}, "lowest_mixture_of_other_formulas": [{"formula": "C", "share_of_atoms": 0.461}, {"formula": "CH4", "space_group": "I-43m", "share_of_atoms": 0.329, "formation_energy_eV_per_atom": -0.258, "structure_is_from": "the Materials Project"}, {"formula": "NH3", "space_group": "P2_13", "share_of_atoms": 0.21, "formation_energy_eV_per_atom": -0.365, "structure_is_from": "the Materials Project"}], "energy_above_that_mixture_meV_per_atom": 193}, "structure": {"cell": {"a": 8.505, "b": 6.035, "c": 14.334, "beta": 101.43}, "sites": [["C", "2a", 0.081, 0, 0.2299], ["C", "2a", 0.1037, 0.579, 0.9685], ["C", "2a", 0.1237, 0.5449, 0.6032], ["C", "2a", 0.164, 0.3227, 0.7517], ["C", "2a", 0.1515, 0.5544, 0.5129], ["C", "2a", 0.1588, 0.1912, 0.2074], ["C", "2a", 0.1725, 0.5568, 0.8883], ["C", "2a", 0.17, 0.8391, 0.2882], ["C", "2a", 0.1959, 0.6572, 0.053], ["C", "2a", 0.2366, 0.1205, 0.778], ["C", "2a", 0.2333, 0.3795, 0.4765], ["C", "2a", 0.2579, 0.1871, 0.6258], ["C", "2a", 0.2848, 0.1988, 0.5324], ["C", "2a", 0.2956, 0.0362, 0.7005], ["C", "2a", 0.322, 0.2188, 0.2417], ["C", "2a", 0.3336, 0.6135, 0.8945], ["C", "2a", 0.3327, 0.8693, 0.3228], ["C", "2a", 0.3561, 0.714, 0.0594], ["C", "2a", 0.4101, 0.0591, 0.3002], ["C", "2a", 0.4244, 0.6911, 0.9793], ["H", "2a", -0.0205, 0.5339, 0.965], ["H", "2a", 0.0632, 0.673, 0.6352], ["H", "2a", 0.0913, 0.3175, 0.1629], ["H", "2a", 0.1101, 0.6989, 0.4703], ["H", "2a", 0.1107, 0.6893, 0.3047], ["H", "2a", 0.1418, 0.6735, 0.115], ["H", "2a", 0.2457, 0.0445, 0.8471], ["H", "2a", 0.2537, 0.3866, 0.4043], ["H", "2a", 0.3468, 0.0629, 0.5058], ["H", "2a", 0.3578, 0.8821, 0.6971], ["H", "2a", 0.3795, 0.3685, 0.2231], ["H", "2a", 0.3877, 0.594, 0.8325], ["H", "2a", 0.4001, 0.743, 0.3677], ["H", "2a", 0.4267, 0.774, 0.126], ["H", "2a", 0.4508, 0.2336, 0.0174], ["H", "2a", 0.463, 0.5806, 0.6712], ["N", "2a", 0.0849, 0.4697, 0.8017], ["N", "2a", 0.1771, 0.3656, 0.6592]], "relaxed_in": "r²SCAN+rVV10", "before_relaxation": {"source": "a measured one from the Crystallography Open Database", "space_group": "P2_1", "cell": {"a": 8.657, "b": 6.345, "c": 14.44, "beta": 102.64}, "sites": [["C", "2a", 0.0853, 0, 0.2307], ["C", "2a", 0.1056, 0.5708, 0.9678], ["C", "2a", 0.126, 0.5336, 0.6067], ["C", "2a", 0.1554, 0.3196, 0.7543], ["C", "2a", 0.1548, 0.5404, 0.5188], ["C", "2a", 0.1565, 0.1848, 0.2105], ["C", "2a", 0.1696, 0.5525, 0.8885], ["C", "2a", 0.1767, 0.85, 0.2877], ["C", "2a", 0.1976, 0.6508, 0.0511], ["C", "2a", 0.221, 0.1283, 0.78], ["C", "2a", 0.2306, 0.3723, 0.4846], ["C", "2a", 0.2495, 0.1898, 0.6315], ["C", "2a", 0.2782, 0.2019, 0.5386], ["C", "2a", 0.2808, 0.0466, 0.7052], ["C", "2a", 0.316, 0.2161, 0.2449], ["C", "2a", 0.3238, 0.6136, 0.8938], ["C", "2a", 0.3359, 0.8855, 0.3225], ["C", "2a", 0.3504, 0.7122, 0.0556], ["C", "2a", 0.4069, 0.0657, 0.3013], ["C", "2a", 0.4138, 0.6918, 0.9772], ["H", "2a", 0.0017, 0.5297, 0.9654], ["H", "2a", 0.0746, 0.645, 0.6291], ["H", "2a", 0.0963, 0.288, 0.1735], ["H", "2a", 0.124, 0.6577, 0.4806], ["H", "2a", 0.1307, 0.7256, 0.3024], ["H", "2a", 0.1549, 0.663, 0.1046], ["H", "2a", 0.2254, 0.0623, 0.838], ["H", "2a", 0.2483, 0.3786, 0.4235], ["H", "2a", 0.3298, 0.0923, 0.5151], ["H", "2a", 0.3326, 0.9183, 0.7051], ["H", "2a", 0.3632, 0.3397, 0.23], ["H", "2a", 0.3674, 0.602, 0.8406], ["H", "2a", 0.3961, 0.7847, 0.3612], ["H", "2a", 0.4109, 0.7675, 0.1116], ["H", "2a", 0.4817, 0.231, 0.0198], ["H", "2a", 0.4852, 0.587, 0.6756], ["N", "2a", 0.0798, 0.4656, 0.8019], ["N", "2a", 0.1731, 0.3606, 0.663]]}}, "measured": ["Measured at an unlisted temperature: a = 8.657 Å, b = 6.345 Å, c = 14.440 Å and β = 102.64° (Liu et al., Organic letters, 2007; COD 1505261). The relaxed volume is 6.8% smaller. In the measured cell, the relaxed fractional coordinates put every atom but H within 0.18 Å of its measured place, and every H within 0.36 Å. A measured place of H is often rough, above all where it was found with X-rays, which hardly see H and put it too near the atom that it is bonded to. One C atom's nearest C in the measured crystal lies at 1.36 Å, and in the relaxed one those two lie 1.39 Å apart. Either the calculation or the measurement may be at fault, since published coordinates are often much less sure than the cell."], "notes_on_the_results": {"notes": ["DFT reaches this structure both by itself and after a learned potential has taken the relaxation's first steps. No distortion of lower symmetry was looked for, except any that an order of spins or orbitals brings, so the crystal may be unstable against one.", "Its volume ends 7% smaller than in the measured structure from which it began. The calculation leaves out thermal and zero-point expansion.", "The strongest bonds, judged by their lengths, form separate C₂₀H₁₆N₂ groups, and the shortest contact between those is H–H at 2.09 Å. Between atoms other than H it is C–C at 3.29 Å.", "No moments survive from a start with parallel spins.", "The band gap is indirect, from the zone-boundary point k = (0, 0, 0.5) to the zone-boundary point k = (0.5, 0, −0.5). The least direct gap lies at the zone-boundary point k = (0.5, 0, −0.5). Here k is in the reciprocal axes of the conventional cell."]}, "run_times": {"relaxation_and_ground_state": ["The learned potential PET-MAD, first guess at the structure, which DFT may not use (76 atoms): 80 s on 4 vCPUs (AMD EPYC).", "r²SCAN+rVV10 single point, 2 runs (76 atoms, 12 k-points, spin-polarised): 22 to 28 s each on 16 vCPUs.", "r²SCAN+rVV10 relaxation, 3 runs (76 atoms): from 16 s (8 k-points, 11 steps) to 58 s (12 k-points, 11 steps) on 16 vCPUs, summing to 96 s.", "r²SCAN+rVV10 single point with band energies, 3 runs (76 atoms, 18 k-points): from 16 s (bands at 11 k-points) to 44 s (bands at 22 k-points) on 16 vCPUs, summing to 87 s.", "Together these used 67 vCPU-minutes."]}}